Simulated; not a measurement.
{"formula": "Y2NiRhGa4", "space_group": "Amm2", "property": "Bader charges", "method": {"name": "r²SCAN, with Bader's analysis of the density", "program": "our DFT code", "known_error": "In our tests on over 100 crystals, our DFT code's and VASP's mean charges of an element differed by 0.01 e in the median, and by about 0.3 e at most, in perchlorates, where our DFT code's match a calculation with all the electrons."}, "notes": ["Sites are numbered by element in the order of the structure's list, and are given only where an element's atoms differ by 0.05 e or more.", "A Bader charge is not an oxidation state: in a salt it's usually smaller, and in an alloy it also counts how the atoms share the space.", "Our own script averages the atoms' charges, and gives any maximum of the density on a bond between two like atoms of a non-metal or metalloid to those atoms.", "Electrons between the atoms, as in an electride, count as an atom's unless the density has a maximum there."], "structure": {"cell": {"a": 6.724, "b": 4.152, "c": 10.139}, "sites": [["Y", "2a", 0, 0, 0], ["Y", "2b", 0.5, 0, 0.1453], ["Ni", "2a", 0, 0, 0.2825], ["Rh", "2b", 0.5, 0, 0.8626], ["Ga", "4c", 0.1882, 0, 0.7154], ["Ga", "4c", 0.2977, 0, 0.4273]], "relaxed_in": "r²SCAN", "starting_structure": "a calculated one from the Open Quantum Materials Database"}, "values": {"mean_charges_e": {"Y": 1.67, "Ni": -0.85, "Rh": -1.34, "Ga": -0.28}, "charges_of_unlike_sites_e": {"Y1": 1.64, "Y2": 1.7, "Ga1": -0.35, "Ga2": -0.22}, "mean_basin_volumes_Å3": {"Y": 15.4, "Ni": 16.5, "Rh": 21.4, "Ga": 18.2}}, "ground_state": {"method": "r²SCAN", "program": "our DFT code", "energy_above_hull_meV_per_atom": 18, "magnetic_order": "none"}, "run_times": {"this_property": ["Our DFT code, r²SCAN single point with Bader charges (8 atoms, 600 k-points): 63 s on 4 vCPUs (AMD EPYC)."]}}